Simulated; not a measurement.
{"formula": "CuCl", "space_group": "F-43m", "property": "the thermal expansion, the Grüneisen parameter, and the volume and bulk modulus when warm", "method": {"name": "quasi-harmonic phonons, starting from the crystal as relaxed in r²SCAN", "program": "The DFT code; the learned potential PET-OMAD; the learned potential PET-MAD; the learned potential PET-OMat", "settings": {"functional": "r2SCAN", "axes": false}, "run_in": "r²SCAN", "in_general": "Phonons at a few wavevectors are calculated with the crystal pulled and pushed, after relaxing it in the chosen functional. Grüneisen's relation gives the expansion, at the volume of 0 K. Further anharmonicity and magnetic disorder are left out. For 50 simple crystals at 300 K, PBEsol and r²SCAN were typically 5–10% off measurement, and one time in ten a quarter off (Adachi, 2009; Corruccini and Gniewek, 1961; others). The DFT code gives the forces and stresses. Our own scripts take the compliance and the phonons by finite differences, and sum over the modes. Learned potentials, on structures that they relaxed, usually guide the choice of wavevectors and swelling.", "caveats": ["Here the full approximation takes each frequency as a straight line in the strain. In our test on seven cubic crystals, a fifth to a third of its rise over the first-order value came from that simplification."]}, "caution": "Some of these results are doubtful; see the notes after them.", "values": {"mean_linear_thermal_expansion_at_300_K_by_r²SCAN_in_10⁻⁶/K": null, "mean_linear_thermal_expansion_from_300_to_1000_K_by_r²SCAN_in_10⁻⁶/K": null, "mean_Grüneisen_parameter_at_300_K_by_r²SCAN": null, "thermal_pressure_coefficient_at_300_K_by_r²SCAN_in_MPa/K": null, "Reuss_bulk_modulus_at_300_K_by_r²SCAN_in_GPa": null, "heat_capacity_at_constant_pressure_at_300_K_by_r²SCAN_in_J/(K·mol_of_atoms)": null, "volume_at_300_K_with_vibrations_by_r²SCAN_in_Å³_per_atom": null, "mean_linear_thermal_expansion_at_300_K_in_the_full_quasi-harmonic_approximation_by_r²SCAN_in_10⁻⁶/K": null, "share_of_the_positive_part_of_the_expansion_at_300_K_that_modes_with_a_negative_Grüneisen_parameter_cancel_by_r²SCAN_in_%": null}, "structure": {"cell": {"a": 5.357}, "sites": [["Cu", "4a", 0, 0, 0], ["Cl", "4c", 0.25, 0.25, 0.25]], "relaxed_in": "r²SCAN", "starting_structure": "a measured one from the Crystallography Open Database"}, "notes_on_the_results": {"notes": ["Thermal expansion, quasi-harmonic to first order, in the DFT code with r²SCAN. The expansion isn't settled, since some modes change so steeply with strain that the approximation fails by 300 K, as it does near a soft mode or in a very anharmonic crystal. The mode most at fault lies at 35 cm⁻¹, with 83% of its kinetic energy on Cu, and has a Grüneisen parameter of −3.2. Taken at face value it gives a mean linear coefficient of 9.8 × 10⁻⁶/K. The numbers that follow may be far off, and aren't counted as results. The phonons are frozen waves at 5 special wavevectors, in supercells of up to 8 atoms, with the crystal pulled and pushed by up to 0.8%. The wavevectors were chosen by the learned potentials PET-OMAD and PET-MAD, which give 5.2 and 15.5 × 10⁻⁶/K for the mean coefficient, on structures that the potentials relaxed and DFT didn't.", "At 300 K the mean linear coefficient is 9.8 × 10⁻⁶/K. The mean coefficient is 2.7 at 100 K, 8.3 at 200 K, 10.4 at 400 K, 10.7 at 500 K, 10.9 at 700 K, 11.0 at 1000 K and 11.1 at 1300 K, and averages 10.7 from 300 to 1000 K. The modes and the stiffness are kept as at 0 K, so a real crystal's coefficient usually rises further when hot.", "At 300 K the coefficient is the mean Grüneisen parameter, 0.80, times the heat capacity, 2.04 J/(K cm³), over three times the bulk modulus, 55.1 GPa by Reuss's bound, all at the volume that zero-point motion gives at 0 K. The first two multiply to the thermal pressure coefficient, by which the pressure rises at fixed volume: 1.62 MPa/K. The full quasi-harmonic approximation, which lets the crystal soften as it swells, gives 10.9 × 10⁻⁶/K, and in insulators tends to overshoot. Here the full approximation takes each frequency as a straight line in the strain. In our test on seven cubic crystals, a fifth to a third of its rise over the first-order value came from that simplification.", "The lower half of the modes, at 60 cm⁻¹ on average and with 87% of their kinetic energy on Cu, have a Grüneisen parameter of −0.69, and add −4.4 × 10⁻⁶/K to the mean coefficient. For the upper half (215 cm⁻¹, 87% on Cl) those are 2.41 and 14.3. Each parameter may be off by 0.4 or more.", "Modes with a negative Grüneisen parameter, which stiffen as the crystal swells, take 8.4 × 10⁻⁶/K from the mean coefficient, which is 46% of what the rest adds. They lie at 34 cm⁻¹ on average, with 81% of their kinetic energy on Cu.", "Zero-point motion changes the static crystal's volume by +0.73%, and warming to 300 K by a further +0.39%, which makes 19.43 Å³ per atom. That takes the bulk modulus from the static crystal's 56.9 GPa to 54.2. The heat capacity at 300 K is 23.8 J/(K·mol of atoms) at constant volume, and 23.9 at constant pressure.", "The calculated modes' frequencies follow, in cm⁻¹ at the volume of 0 K, with each one's Grüneisen parameter under an even pressure in brackets. At q = (1/4, 1/4, 1/4), which stands for 12.5% of the zone: 2 × 27 (−2.91), 88 (1.39), 2 × 172 (3.30), 223 (1.97). At q = (1/2, 0, 0), which stands for 12.5% of the zone: 2 × 35 (−2.62), 94 (2.02), 2 × 192 (2.89), 217 (1.90). At q = (3/4, 1/4, 1/4), which stands for 37.5% of the zone: 35 (−3.22), 42 (−0.68), 112 (2.02), 207 (2.64), 216 (2.30), 244 (1.90). At q = (1/2, 1/2, 0), which stands for 25.0% of the zone: 33 (−2.73), 44 (−0.17), 106 (1.81), 190 (2.92), 216 (2.34), 238 (1.93). At W, which stands for 12.5% of the zone: 35 (−2.44), 45 (−0.44), 117 (2.15), 225 (2.39), 233 (2.30), 234 (1.74). Here q is in the reciprocal axes of the conventional cell.", "In DFT the crystal is stable at the wavevectors that were calculated, near the volume that zero-point motion gives it, and hasn't been tested elsewhere. It is stable throughout the zone in the learned potentials PET-OMAD, PET-MAD and PET-OMat, on structures that the potentials relaxed and DFT didn't. Left out are defects, melting and other changes of phase, and any anharmonicity beyond the modes' shift with strain."]}, "run_times": {"this_calculation": ["The learned potential PET-OMAD, relaxation, and quasi-harmonic phonons in supercells (2-atom unit cell): 26 s on 4 vCPUs (AMD EPYC).", "The learned potential PET-MAD, relaxation, and quasi-harmonic phonons in supercells (2-atom unit cell): 37 s on 4 vCPUs (AMD EPYC).", "The learned potential PET-OMat, relaxation, and quasi-harmonic phonons in supercells (2-atom unit cell): 26 s on 4 vCPUs (AMD EPYC).", "r²SCAN single point, 6 runs (2 atoms, 11×11×11 k-mesh): 2 to 4 s each on 4 vCPUs (Intel Xeon), summing to 18 s.", "r²SCAN single point, 20 runs (8 atoms): from 16 s to 89 s (both of those: 396 k-points) on 16 vCPUs (Intel Xeon), summing to 12 min.", "Together these used 3.3 vCPU-hours."]}}